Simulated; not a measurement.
{"formula": "Cu2(NO3)4·5H2O", "space_group": "C2/c", "property": "orbital make-up of the electronic states", "method": {"name": "r²SCAN+U+rVV10 (U = 3 eV on Cu), with Löwdin's projections of the states", "program": "our DFT code", "known_error": "In our tests on eleven compounds of Cr to Ni, VASP's U, which acts on other orbitals than our DFT code's, gave the d states 1 to 9 points more of the valence edge, in one made the lowest empty state another band's, and moved the d states' centre up by up to 0.4 eV and the anion's p down by up to 0.6 in the five where those were compared, while another choice of orbitals often changes a share by 10 to 60% of itself."}, "notes": ["Our DFT code projects the states on free atoms' orbitals, made orthogonal by Löwdin's method, and our own script averages over energy, so counts and shares are approximate.", "A shell's centre is the mean energy of the middle 80% of its filled states, over all its element's atoms, and its marks are the means around their 10% and 90% points. Its count includes its share of the bonds, so a formally empty shell has one too.", "What a shell has below the lowest energy that is counted, as in the 2s bands of N, O and F, is left out, so its count can be short.", "Energies are from the valence-band top, and states are counted down to −12 eV. A shell may have gaps between its marks, so its centre is a mean and needn't be a level. Weight in a distant band can pull a mark far out, and the centre too.", "The U lowers the filled states of the shell that it acts on and raises the empty ones, so these figures depend on its size.", "The shares of the highest filled and the lowest empty state are means over any states that are degenerate with them. Those within 0.3 eV can differ, since a flatter band nearby can outweigh that state.", "The rest of the states lies in shells that aren't named, such as most elements' outer s, or in no orbital, as between the atoms. Most metals' empty p shells aren't projected on, so their neighbours' counts and shares take in part of that weight.", "The remaining notes are on the crystal's structure and ground state.", "In our tests on ten oxides and oxychlorides of divalent Cu, the gap in r²SCAN with a U missed measured ones by 0.4 eV on average, and was from 1.0 too narrow to 0.4 too wide.", "r²SCAN+U+rVV10 can choose the wrong magnetic order, or give one to a crystal that really has none."], "caution": "The crystal's structure or ground state is in some doubt; see the notes after the results.", "structure": {"cell": {"a": 21.935, "b": 4.868, "c": 15.524, "beta": 133.57}, "sites": [["Cu", "8f", 0.124, 0.0168, 0.0107], ["N", "8f", 0.0964, 0.4242, 0.5871], ["N", "8f", 0.17, 0.0268, 0.3879], ["H", "8f", -0.0001, 0.2224, 0.823], ["H", "8f", 0.0309, 0.0608, 0.624], ["H", "8f", 0.0494, 0.4127, 0.2972], ["H", "8f", 0.2255, 0.3762, 0.8392], ["H", "8f", 0.2327, 0.3027, 0.3331], ["O", "4e", 0, 0.5305, 0.25], ["O", "8f", 0.006, 0.0471, 0.8614], ["O", "8f", 0.0755, 0.4354, 0.1283], ["O", "8f", 0.0883, 0.1594, 0.5845], ["O", "8f", 0.1255, 0.4826, 0.047], ["O", "8f", 0.1573, 0.2668, 0.3986], ["O", "8f", 0.1572, 0.1691, 0.9284], ["O", "8f", 0.1954, 0.0292, 0.839], ["O", "8f", 0.2423, 0.0204, 0.6589]], "relaxed_in": "r²SCAN+U+rVV10 (U = 3 eV on Cu)", "starting_structure": "a calculated one from the Materials Project"}, "values": {"filled_shells": {"Cu 3d": {"electrons_per_atom": 9.2, "centre_eV": -3.22, "lower_mark_eV": -5.4, "upper_mark_eV": -1.5}, "N 2p": {"electrons_per_atom": 1.8, "centre_eV": -7.98, "lower_mark_eV": -8.5, "upper_mark_eV": -7.1}, "H 1s": {"electrons_per_atom": 0.4, "centre_eV": -7.38, "lower_mark_eV": -8.9, "upper_mark_eV": -4.4}, "O 2p": {"electrons_per_atom": 4.6, "centre_eV": -3.76, "lower_mark_eV": -8.3, "upper_mark_eV": -1.0}}, "shares_within_0.3_eV_of_the_valence_band_top_percent": {"O 2p": 84, "Cu 3d": 15, "the rest": 1}, "shares_within_0.3_eV_of_the_conduction_band_bottom_percent": {"Cu 3d": 69, "O 2p": 26, "the rest": 4}, "shares_of_the_highest_filled_state_percent": {"O 2p": 75, "Cu 3d": 24, "the rest": 1}, "shares_of_the_lowest_empty_state_percent": {"Cu 3d": 70, "O 2p": 26, "the rest": 4}}, "ground_state": {"method": "r²SCAN+U+rVV10", "program": "our DFT code", "energy_above_hull_meV_per_atom": 0, "magnetic_order": "antiferromagnetic", "kind_of_order_is_decided_in_this_method": false}, "notes_on_the_results": {"notes": ["The remaining notes are on the crystal's structure and ground state.", "The magnetic order is undecided, since the lowest states are too close to rank with confidence.", "The electrons with a U may settle in several states, and this is the lowest that a search found in this cell."]}, "run_times": {"this_property": ["Our DFT code, r²SCAN+U+rVV10 single point with density of states (66 atoms, 6×6×6 k-mesh, 12×12×12 k-mesh for the density of states, spin-polarised): 42 min on 16 vCPUs (AMD EPYC)."]}}